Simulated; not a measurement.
{"formula": "Cs2PdAt2Cl4", "space_group": "I4/mmm", "property": "relaxed structure and formation energy", "method": {"name": "r²SCAN+rVV10", "program": "dft", "known_error": "On compounds with a large volume per atom in our tests, it missed measured formation enthalpies by 0.06 eV per atom and volumes by 1.7% on average."}, "notes": ["A learned potential took the relaxation's first steps, and DFT finished it. No distortion of lower symmetry was looked for, except any that an order of spins or orbitals brings, so the crystal may be unstable against one.", "The values with spin–orbit coupling rest on a further run, with no atom moved. All the others leave it out.", "The hull is built from a list of measured and predicted phases of these elements, in the same method. Most of those were relaxed by a learned potential and then loosely by DFT, which in a few left the potential's cell as it was.", "Our list of phases has no other structure of this formula, so none was compared.", "Nearly all the compounds of At from which the hull is built are copies of like elements' compounds, so a missing competing phase is likelier than usual.", "Spin–orbit coupling, left out unless a result names it, is strong in At. In our r²SCAN tests it raised four astatides' formation energies by 0.2 eV per At atom, lowered KAtF₄'s by as much, and narrowed the astatides' gaps by up to 0.9 eV.", "Astatine has no stable isotope, so this crystal is radioactive.", "Its two gaps alone don't show whether spin–orbit coupling has inverted the bands.", "With spin–orbit coupling a gap in r²SCAN+rVV10 is usually too narrow, unless the bands are inverted, so it needn't be nearer the real one than the gap without."], "caution": "Some of these results are doubtful; see the notes after them.", "structure": {"cell": {"a": 8.114, "c": 9.086}, "sites": [["Cs", "4d", 0, 0.5, 0.25], ["Pd", "2a", 0, 0, 0], ["At", "4e", 0, 0, 0.3354], ["Cl", "8h", 0.2018, 0.2018, 0]], "relaxed_in": "r²SCAN+rVV10", "before_relaxation": {"source": "a guess, made by putting other elements into another crystal's structure, with its cell estimated from like compounds, by learned potentials and a fit to DFT's volumes", "space_group": "I4/mmm", "cell": {"a": 8.244, "c": 9.318}, "sites": [["Cs", "4d", 0, 0.5, 0.25], ["Pd", "2a", 0, 0, 0], ["At", "4e", 0, 0, 0.3405], ["Cl", "8h", 0.199, 0.199, 0]]}}, "values": {"formation_energy_eV_per_atom": -1.338, "energy_above_hull_meV_per_atom": 0, "band_gap_eV": 0.8, "gap_is_direct": false, "least_direct_gap_eV": 0.99, "density_g_per_cm3": 5.19, "volume_Å3_per_atom": 33.23, "magnetic_order": "none", "formation_energy_with_spin_orbit_eV_per_atom": -1.331, "band_gap_with_spin_orbit_eV": 0.34, "least_direct_gap_with_spin_orbit_eV": 0.64, "dimensions_of_bonding": 3, "is_polar": false, "nearest_neighbours_Å": {"Pd–Cl": 2.32, "At–At": 2.99, "Cs–Cl": 3.7}, "neighbours": {"Cs": "8 Cl at 3.70 Å and 4 At at 4.13 Å", "Pd": "4 Cl at 2.32 Å and 2 At at 3.05 Å [PdCl₄At₂ octahedron]", "At": "1 At at 2.99 Å, 1 Pd at 3.05 Å (At–At–Pd 180°) and 4 Cs at 4.13 Å", "Cl": "1 Pd at 2.32 Å and 4 Cs at 3.70 Å"}, "lowest_mixture_of_other_formulas": [{"formula": "CsPdCl3", "space_group": "Pm-3m", "share_of_atoms": 0.556, "formation_energy_eV_per_atom": -1.44, "structure_is_from": "the Materials Project"}, {"formula": "CsCl", "space_group": "Pm-3m", "share_of_atoms": 0.222, "formation_energy_eV_per_atom": -2.341, "structure_is_from": "the Materials Project"}, {"formula": "At", "share_of_atoms": 0.222}], "energy_above_that_mixture_meV_per_atom": -17}, "notes_on_the_results": {"notes": ["The formation energy is relative to bcc Cs, fcc Pd (ferromagnetic in r²SCAN+rVV10, unlike the real metal; the moments lower that metal by about 10 meV per Pd atom), solid At₂ (a calculated form, as the solid has never been made) and Cl₂ molecules.", "The relaxed crystal is itself among the listed phases, one built by analogy with a form of Cs₂PdI₂Cl₄.", "No moments survive from a start with parallel spins.", "The band gap is indirect, from Γ to the zone-boundary point k = (0, 0, 1). The least direct gap lies at the zone-boundary point k = (0.5, 0.5, 0). Here k is in the reciprocal axes of the conventional cell.", "In our tests on compounds of Rh, Ir, Pd, Pt or Au with oxygen or a halogen, so narrow a gap in r²SCAN+rVV10 was typically 45 to 65% narrower than HSE06's, which may itself be too wide."]}, "run_times": {"relaxation_and_ground_state": ["The learned potential PET-MAD, first guess at the structure, which DFT may not use (9 atoms): 16 s on 4 vCPUs (AMD EPYC).", "r²SCAN+rVV10 single point, 4 runs (9 atoms): from 14 s (45 k-points) to 36 s (3×3×3 k-mesh, spin-polarised) on 4 vCPUs (Intel Xeon), summing to 1.7 min.", "r²SCAN+rVV10 relaxation, 2 runs (9 atoms): 3.1 min (4×4×4 k-mesh, 9 steps) and 3.2 min (3×3×3 k-mesh, 13 steps) on 4 vCPUs (Intel Xeon).", "r²SCAN+rVV10 single point with band energies (9 atoms, 72 k-points, bands at 57 k-points): 8 s on 16 vCPUs (AMD EPYC).", "r²SCAN+rVV10 single point with band energies (9 atoms, 72 k-points, bands at 10 k-points): 34 s on 4 vCPUs (Intel Xeon).", "r²SCAN+rVV10+SOC single point with band energies, 2 runs (9 atoms, 45 k-points): 25 s (bands at 10 k-points) and 2.1 min (with a search for the band edges over many further k-points) on 16 vCPUs.", "Together these used 77 vCPU-minutes."]}}